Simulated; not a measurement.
{"formula": "PbTe", "space_group": "Fm-3m", "property": "Seebeck coefficient against doping and temperature", "of": {"carriers": "holes"}, "method": {"name": "Boltzmann equation at a constant relaxation time, on HSE06's bands with spin–orbit coupling, as our own script fitted them to its levels and r²SCAN's", "program": "The DFT code and BoltzTraP2 26.3.1", "known_error": "In our tests on five undoped semimetals at 300 K, it had the wrong sign in two, and missed the measured coefficients by 8 to 79 μV/K, while it gave another, Fe₂VAl, a false gap of about 1 eV. In later tests with the DFT code on ScAs and WSi₂, whose bands overlap by over 1 eV, it had the right signs, and missed their small coefficients by up to 7 μV/K. In our tests on 16 doped crystals with gaps under 1 eV in r²SCAN, it missed 66 measured coefficients by 20 μV/K in the median, and nine in ten by under 70."}, "notes": ["BoltzTraP2 interpolated the bands from 260 k-points that symmetry leaves distinct, and misses further points near the edges by about 1 meV.", "The undoped values hang on the gap, and the coefficient above all on the assumption that electrons and holes have the same relaxation time. At 300 K they hold only for a perfect crystal, since a real one's defects can outnumber so few carriers.", "Each mass is that of one parabolic band with as many holes and the same conductivity or Seebeck coefficient. Those are of the holes alone, and count the undoped crystal's own among them.", "While one sign of carrier conducts, the coefficient depends on how the relaxation time changes with energy, and not on its length. The second set of values has scattering in proportion to the density of states, which in doped crystals missed measurements by more, nearly always falling short, and sometimes had the wrong sign.", "The highest power factor is sought among the dopings of 10¹⁷ to 10²¹ per cm³ that give the coefficient the carriers' own sign, and leave the Fermi level within 0.5 eV of the gap.", "Doping only moves the Fermi level in the static crystal's bands, which is crude at 10²¹ per cm³. Phonon drag and polarons are left out, and whether the crystal can be so doped or so heated isn't calculated.", "The remaining notes are on the crystal's structure and ground state.", "The ground state's two gaps alone don't show whether spin–orbit coupling has inverted the bands.", "Without spin–orbit coupling, the gap in r²SCAN+rVV10 of a compound of Pb, Bi or Po can be far wider than the real one, as it is in PbTe and Bi₂Te₃.", "With spin–orbit coupling a gap in r²SCAN+rVV10 is usually too narrow, unless the bands are inverted, so it needn't be nearer the real one than the gap without."], "caution": "Some of these results are doubtful; see the notes after them.", "values": {"net_doping_per_cm3": [1e+18, 1e+19, 1e+20, 1e+21], "seebeck_coefficient_microvolt_per_K": {"300 K": [293, 147, 133, 49], "600 K": [79, 316, 221, 96], "900 K": [3, 155, 280, 138]}, "seebeck_coefficient_with_scattering_by_density_of_states_microvolt_per_K": {"300 K": [205, 50, -30, 26], "600 K": [-90, 108, 22, 27], "900 K": [-112, -81, 52, 29]}, "conductivity_over_relaxation_time_1e18_per_ohm_m_s": {"300 K": [0.45, 3.5, 20, 140], "600 K": [0.88, 2.4, 18, 130], "900 K": [3.6, 3.7, 15, 120]}, "undoped_seebeck_coefficient_microvolt_per_K": {"300 K": -46, "600 K": -34, "900 K": -14}, "undoped_seebeck_coefficient_with_scattering_by_density_of_states_microvolt_per_K": {"300 K": -132, "600 K": -134, "900 K": -114}, "undoped_conductivity_over_relaxation_time_1e18_per_ohm_m_s": {"300 K": 0.046, "600 K": 0.91, "900 K": 3.6}, "undoped_carriers_of_each_sign_per_cm3": {"300 K": 4.2e+16, "600 K": 1.4e+18, "900 K": 7.6e+18}, "fermi_level_below_the_valence_band_top_eV": {"300 K": [-0.02, 0.06, 0.17, 0.32], "600 K": [-0.11, -0.02, 0.12, 0.31], "900 K": [-0.16, -0.11, 0.05, 0.28]}, "conductivity_mass_in_electron_masses": {"300 K": [0.063, 0.081, 0.14, 0.2], "600 K": [0.12, 0.12, 0.16, 0.22], "900 K": [0.17, 0.17, 0.19, 0.24]}, "seebeck_mass_in_electron_masses": {"300 K": [0.21, 0.28, 1.1, 1.6], "600 K": [0.65, 0.73, 1.2, 1.7], "900 K": [1.2, 1.3, 1.4, 1.8]}, "highest_power_factor_over_relaxation_time_1e10_W_per_m_K2_s": {"300 K": 65, "600 K": 140, "900 K": 230}, "doping_at_that_power_factor_per_cm3": {"300 K": 3e+20, "600 K": 5e+20, "900 K": 9e+20}, "seebeck_coefficient_at_that_power_factor_microvolt_per_K": {"300 K": 105, "600 K": 140, "900 K": 148}, "gap_of_these_bands_eV": 0.19}, "structure": {"cell": {"a": 6.491}, "sites": [["Pb", "4a", 0, 0, 0], ["Te", "4b", 0.5, 0.5, 0.5]], "relaxed_in": "r²SCAN+rVV10", "starting_structure": "a calculated one from the Materials Project"}, "ground_state": {"method": "r²SCAN+rVV10", "program": "dft", "energy_above_hull_meV_per_atom": 0, "magnetic_order": "none"}, "notes_on_the_results": {"notes": ["The bands are r²SCAN's, corrected by a fit to HSE06's own levels at 58 k-points. Near the edges the fit misses a point that is left out of it by about 1 meV, on average.", "The bands have a gap of 0.19 eV, against a gap of 0.10 eV in r²SCAN with spin–orbit coupling.", "Within 0.3 eV of their top, the valence bands have maxima at L (4 valleys) and at a point near k = (0.37, 0.37, 0) (12 valleys, 0.19 eV lower). Here k is in the reciprocal axes of the conventional cell. Valleys with a barrier of under 15 meV between them count as one.", "The undoped crystal's own electrons and holes change the coefficient by 10 μV/K or more up to 10¹⁹ per cm³ at 600 K and up to 10²⁰ at 900 K, and the second set's often at heavier doping and lower temperature too. Those values hang on the gap, and on giving electrons and holes the same relaxation time.", "The remaining notes are on the crystal's structure and ground state.", "The crystal's relaxation moved far from the starting structure.", "The crystal's relaxation began in space group Pnma with 8 atoms in the primitive cell, and ended within 0.03 Å of the higher symmetry of space group Fm-3m."]}, "run_times": {"this_property": ["r²SCAN single point, 2 runs (2 atoms): 3 s (8×8×8 k-mesh) and 6 s (5×5×5 k-mesh) on 4 vCPUs (Intel Xeon).", "r²SCAN single point with band energies, 2 runs (2 atoms, 5×5×5 k-mesh): 3 s (bands at 47 k-points) and 6 s (bands at 13 k-points) on 4 vCPUs (Intel Xeon).", "r²SCAN+SOC single point with band energies, 8 runs (2 atoms, 5×5×5 k-mesh): from 4 s (bands at 10 k-points) to 10 s (bands at 80 k-points) on 4 vCPUs (AMD EPYC), summing to 52 s.", "Gaussian-process model of a hybrid's correction to the bands, 3 runs: 1 s each on 4 vCPUs (Intel Xeon), summing to 3 s.", "HSE06+SOC single point with band energies, 2 runs (2 atoms, 5×5×5 k-mesh, light settings): 25 s (bands at 20 k-points) and 31 s (bands at 28 k-points) on 16 vCPUs (AMD EPYC).", "BoltzTraP2, band interpolation and Boltzmann transport (2 atoms, 3 bands, 260 irreducible k-points): 11 s on 4 vCPUs (Intel Xeon).", "BoltzTraP2, band interpolation and search for valleys (2 atoms, 3 bands, 260 irreducible k-points): 11 s on 4 vCPUs (Intel Xeon).", "Together these used 21 vCPU-minutes."]}}